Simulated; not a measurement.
{"formula": "Ca3Rh(CN)3", "space_group": "P6_3/m", "property": "spin–orbit splittings at the band edges", "method": {"name": "r²SCAN with spin–orbit coupling", "program": "dft", "known_error": "In our tests on 11 semiconductors with no atom heavier than tellurium, r²SCAN's split-off energies were typically 5% under the measured ones (in Carrier and Wei, arXiv:cond-mat/0403409), while its gaps are usually too narrow, and its spin splittings have had only one test against measurement (Sakano et al., arXiv:1205.3005)."}, "notes": ["The bands, and so the gap, were made self-consistent with spin–orbit coupling, with no atom moved.", "The crystal has an inversion, which with time reversal keeps every level twofold, so no band's spins are split.", "Coordinates of k are in the reciprocal axes of the conventional cell."], "structure": {"cell": {"a": 8.543, "c": 5.084}, "sites": [["Ca", "6h", 0.357, 0.0585, 0.25], ["Rh", "2c", "1/3", "2/3", 0.25], ["C", "6h", 0.1313, 0.7, 0.25], ["N", "6h", 0.0157, 0.7452, 0.25]], "relaxed_in": "r²SCAN", "starting_structure": "a guess, made by putting other elements into a known structure and scaling its cell"}, "values": {"r²SCAN_gap_without_the_coupling_eV": 0.84, "r²SCAN_gap_with_the_coupling_eV": 0.84, "valence_top_at": "near k = (0.35, 0.29, 0.23)", "conduction_bottom_at": "Γ", "valence_spin_splitting_meV": 0, "valence_spin_splitting_coefficient_α_eV_Å": 0, "conduction_spin_splitting_meV": 0, "conduction_spin_splitting_coefficient_α_eV_Å": 0}, "ground_state": {"method": "r²SCAN", "program": "dft", "energy_above_hull_meV_per_atom": 40, "magnetic_order": "none"}, "notes_on_the_results": {"notes": ["Without the coupling, neither edge is a threefold level that lies clear of the other bands, so no split-off energy is given.", "The remaining notes are on the crystal's structure and ground state.", "At its size, the gap in r²SCAN is typically 20 to 40% too narrow, by our tests, and can be under half the real one."]}, "run_times": {"this_property": ["r²SCAN+SOC single point with band energies (20 atoms, 96 k-points, with a search for the band edges over many further k-points): 27 s on 16 vCPUs (AMD EPYC)."]}}